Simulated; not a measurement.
{"formula": "Ca3Pt4Si4", "space_group": "Immm", "property": "Bader charges", "method": {"name": "r²SCAN, with Bader's analysis of the density", "program": "our DFT code", "known_error": "In our tests on over 100 crystals, our DFT code's and VASP's mean charges of an element differed by 0.01 e in the median, and by about 0.3 e at most, in perchlorates, where our DFT code's match a calculation with all the electrons."}, "notes": ["Sites are numbered by element in the order of the structure's list, and are given only where an element's atoms differ by 0.05 e or more.", "A Bader charge is not an oxidation state: in a salt it's usually smaller, and in an alloy it also counts how the atoms share the space.", "Our own script averages the atoms' charges, and gives any maximum of the density on a bond between two like atoms of a non-metal or metalloid to those atoms.", "Electrons between the atoms, as in an electride, count as an atom's unless the density has a maximum there.", "The values leave out spin–orbit coupling."], "caution": "The crystal's structure or ground state is in some doubt; see the notes after the results.", "values": {"mean_charges_e": {"Ca": 1.45, "Pt": -1.94, "Si": 0.85}, "charges_of_unlike_sites_e": {"Pt1": -1.78, "Pt2": -2.1, "Si1": 1.01, "Si2": 0.69}, "mean_basin_volumes_Å3": {"Ca": 13.3, "Pt": 28.8, "Si": 14.6}}, "structure": {"cell": {"a": 4.152, "b": 4.243, "c": 24.247}, "sites": [["Ca", "2a", 0, 0, 0], ["Ca", "4j", 0.5, 0, 0.1471], ["Pt", "4i", 0, 0, 0.4442], ["Pt", "4j", 0.5, 0, 0.3014], ["Si", "4i", 0, 0, 0.249], ["Si", "4j", 0.5, 0, 0.4]], "relaxed_in": "r²SCAN", "starting_structure": "a calculated one from the Alexandria database"}, "ground_state": {"method": "r²SCAN", "program": "our DFT code", "energy_above_hull_meV_per_atom": 78, "magnetic_order": "none"}, "notes_on_the_results": {"notes": ["The remaining notes are on the crystal's structure and ground state.", "Another structure of this formula, one from Alexandria in space group Immm too but with its atoms arranged differently, lies 60 meV per atom below the crystal."]}, "run_times": {"this_property": ["Our DFT code, r²SCAN single point with Bader charges (11 atoms, 400 k-points): 54 s on 4 vCPUs (Intel Xeon)."]}}